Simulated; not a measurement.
{"material": "amorphous P₁₅Ge₅Te₄₇S₃₃", "nominal_atomic_percent": {"Ge": 5.0, "P": 15.0, "S": 33.0, "Te": 47.0}, "how_its_cells_were_made": "A learned potential (a NEP) cooled 6 melts of about 100 atoms (starting temperature 1200 K) at 0.7 K/ps, under 0.3 GPa, and another, PET-MAD, annealed them. VASP, in r²SCAN+rVV10 without spin, then relaxed each glass's atoms and volume at 0 K. The melts were cooled under a load, which was chosen to bring six trial glasses near their measured densities. So fast a quench leaves more disorder than a real glass has, and the composition may really crystallise or unmix.", "caution": "Some of these results are doubtful; see the notes after them.", "cell": "Number 5 of 6. One cell's values scatter about the glass's.", "atoms_in_the_cell": {"Ge": 5, "P": 14, "S": 32, "Te": 46}, "structure": {"method": "A learned potential's quench, last relaxed in r²SCAN+rVV10 by our DFT code.", "cubic_cell_side_angstrom": 14.403, "positions_angstrom": {"Ge": [[5.73, 3.13, 11.7], [1.86, 10.81, 14.02], [0.01, 13.52, 1.11], [6.04, 14.06, 11.33], [2.44, 2.93, 10.79]], "P": [[4.17, 11.41, 11.93], [1.43, 4.24, 2.01], [4.93, 9.33, 11.49], [3.21, 1.34, 2.95], [12.93, 4.25, 2.77], [3.16, 3.61, 3.26], [5.24, 12.05, 13.85], [9.36, 0.4, 11.39], [0.26, 5.62, 3.4], [4.84, 4.32, 1.96], [6.53, 6.94, 2.59], [0.6, 1.13, 12.74], [8.24, 4.64, 12.36], [12.0, 0.31, 13.23]], "S": [[0.11, 7.51, 2.89], [14.27, 11.42, 0.34], [13.64, 13.99, 12.13], [7.39, 2.79, 13.13], [0.69, 4.26, 11.14], [11.85, 3.74, 4.38], [0.03, 2.7, 2.37], [3.75, 3.58, 12.52], [2.0, 0.74, 11.2], [10.56, 13.37, 12.46], [7.61, 6.16, 0.96], [0.21, 13.57, 3.28], [1.6, 0.26, 0.04], [6.61, 5.08, 11.03], [5.23, 14.17, 13.4], [2.15, 11.72, 11.94], [6.89, 9.83, 11.55], [4.81, 12.46, 10.27], [11.92, 4.73, 1.18], [12.27, 14.22, 0.84], [4.18, 8.92, 9.72], [8.04, 13.22, 10.8], [1.71, 4.87, 0.19], [4.45, 6.48, 2.05], [5.6, 1.47, 10.16], [6.23, 4.14, 3.54], [5.13, 1.22, 2.02], [3.6, 11.76, 0.77], [0.94, 5.1, 5.2], [9.81, 4.36, 10.98], [3.42, 1.06, 5.07], [11.47, 2.15, 12.98]], "Te": [[6.15, 13.47, 2.9], [1.96, 11.01, 7.97], [7.63, 7.83, 13.32], [0.4, 0.02, 7.5], [9.28, 5.35, 5.12], [8.87, 3.23, 9.02], [11.75, 12.23, 6.27], [12.79, 12.92, 8.72], [3.86, 12.96, 5.33], [4.51, 7.94, 13.62], [1.08, 7.68, 10.46], [4.66, 9.85, 6.1], [10.14, 8.26, 7.45], [13.9, 3.98, 7.64], [13.26, 1.77, 6.01], [5.97, 13.67, 7.21], [11.21, 9.11, 4.52], [7.23, 6.54, 6.5], [10.14, 10.35, 10.78], [12.61, 7.07, 10.61], [1.68, 8.28, 14.02], [9.38, 1.82, 2.65], [9.73, 7.17, 3.11], [12.17, 7.27, 13.45], [9.97, 11.33, 3.2], [1.61, 6.81, 7.87], [8.27, 10.37, 8.31], [10.55, 1.06, 9.15], [5.04, 5.01, 5.56], [6.15, 9.45, 2.09], [7.4, 10.73, 4.26], [9.59, 7.68, 10.27], [6.84, 1.71, 6.28], [12.62, 6.66, 7.45], [8.95, 12.61, 6.77], [3.4, 3.16, 8.36], [9.41, 1.23, 5.32], [8.5, 13.9, 1.46], [4.04, 5.8, 8.76], [0.38, 10.13, 5.9], [14.21, 10.09, 9.53], [1.5, 11.28, 3.63], [2.81, 8.67, 4.51], [11.34, 9.9, 13.41], [13.19, 3.01, 10.19], [8.84, 9.75, 0.57]]}}, "density": {"method": "The volume that VASP's r²SCAN+rVV10 gave after the learned potential's quench.", "known_error": "It was about 4% under the measured density in 32 chalcogenide glasses and films.", "g_per_cm3": 4.27}, "thermal_conductivity": {"method": "Calculated by the harmonic theory of Allen and Feldman, in r²SCAN+rVV10 without spin, by our plane-wave PAW DFT code. That relaxed the cell's atoms again at its volume, to 0.003 eV/Å, and found its force constants by perturbation theory, at 300 eV and Γ. They were interpolated to 4×4×4 wavevectors. The long-ranged forces of the Born charges are left out in this cell, where the filled and empty levels at that k-point, which may be a defect's, lie within 0.5 eV, and the levels there are smeared by 0.05 eV. A mode's diffusivity sums its couplings to the others by the heat flux, and we gave that sum's delta function a Gaussian's standard deviation of 0.43 meV, which is four spacings of the lower half of the modes. The modes have Bose–Einstein statistics, and the structure is frozen at every temperature. Anharmonicity, the long free paths of sound waves, any electrons' heat and a film's interfaces are left out.", "known_error": "It usually reads low, and it failed its check on changes. For about 35 chalcogenide glasses and films at room temperature, it gave a median of about 0.75 of the measured value, and 0.6 to 1.15 for eight in ten. Most bulk selenides read about 0.7, as did Ge₂Sb₂Te₅, the best-measured film, while one laboratory's films and two Te-rich glasses mostly read high. It followed the changes among bulk Ge–Ga–Se glasses, but among like tellurides it did worse than assuming none. Other temperatures are unchecked, and many such glasses soften or crystallise below 600 K.", "cautions": ["Some of these results are doubtful; see the notes after them."], "at_300_k_w_per_m_k": 0.129, "along_x_y_and_z_at_300_k_w_per_m_k": [0.156, 0.128, 0.104], "by_temperature_w_per_m_k": {"100 K": 0.119, "150 K": 0.125, "200 K": 0.128, "250 K": 0.129, "300 K": 0.129, "400 K": 0.13, "500 K": 0.131, "600 K": 0.131}, "notes_on_the_results": {"cautions": ["In this cell, some interpolated modes away from Γ are imaginary, and are left out."]}}, "notes_on_the_results": {"caution": ["Some or all of this glass's cells have partly unmixed, into domains about as wide as a cell. So the values can depend on the cell's size, and needn't be a uniform glass's. "]}, "run_times": ["r²SCAN+rVV10 relaxation, perturbation theory and Allen–Feldman sums in our DFT code (97 atoms): 737 s on 16 vCPUs (AMD EPYC)."]}